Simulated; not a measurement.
{"formula": "Fe3PdAl4", "space_group": "P2/m", "property": "altermagnetism and spin splitting", "method": {"name": "r²SCAN", "program": "dft", "known_error": "Its classing of a given order agreed with a second analysis for all 137 antiferromagnets in our tests, so it is as sure as the calculated order and structure."}, "notes": ["These values belong to the calculated collinear order, which may well not be the real one, and another order would have others.", "The remaining notes are on the crystal's structure and ground state.", "r²SCAN puts the magnetic metals Cr, Fe and Co too low in energy beside many of their compounds, so one that has been made can seem unstable, most of all where that element is among its competing phases.", "r²SCAN can give a metal moments that are too large, or that the real one lacks, and can choose the wrong order."], "values": {"is_altermagnet": false, "largest_spin_moment_within_a_sphere_μB": 2.28}, "structure": {"cell": {"a": 4.15, "b": 3.039, "c": 8.285, "beta": 94.22}, "sites": [["Fe", "1a", 0, 0, 0], ["Fe", "2m", 0.4626, 0, 0.2405], ["Pd", "1c", 0, 0, 0.5], ["Al", "1e", 0.5, 0.5, 0], ["Al", "1h", 0.5, 0.5, 0.5], ["Al", "2n", 0.0295, 0.5, 0.7547]], "relaxed_in": "r²SCAN", "starting_structure": "a calculated one from the Alexandria database"}, "ground_state": {"method": "r²SCAN", "program": "dft", "energy_above_hull_meV_per_atom": 40, "magnetic_order": "antiferromagnetic"}, "notes_on_the_results": {"notes": ["In the calculated order, spins are parallel out to 2.66 Å, and opposed in all of the Fe1–Fe1 pairs at 3.04 Å and in all of the Fe2–Fe2 pairs at 3.04 Å. An element's sites are numbered as they come in the structure. The real crystal's pattern can be another.", "It isn't an altermagnet, since a translation takes one spin's atoms to the other's, which makes the two spins' bands the same at every k-point. None of the orders that were searched is one.", "The remaining notes are on the crystal's structure and ground state.", "The crystal's relaxation began in space group Pmmm with 8 atoms in the primitive cell, and didn't keep that symmetry."]}}